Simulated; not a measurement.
{"film": "amorphous In–Ga–Zn oxide (In:Ga:Zn = 3:2:1)", "defect": "one H in an oxygen vacancy", "method": "Plane-wave PAW DFT in VASP 6.6.1, with the potentials In_d, Ga_d_GW, Zn, O and H, at 450 eV, in a periodic amorphous cell of about 72 metal atoms, made self-consistent at the one k-point (¼, ¼, ¼). Each run begins with a rough one in PBEsol, which in a charged cell gives a BRMIX warning, as it starts from neutral atoms. Every run is a single point at a structure that r²SCAN relaxed in our DFT code, in a cell that a learned potential had quenched. A defect's structure is a minimum from a search about one site. It needn't be the lowest there, nor its charge the stable one. The cell has one defect for about 100 O, and a uniform background cancels any charge. Its O are matched to the perfect film's by the least movement, which also names any vacant site, and a distance from the defect is from the nearest of that site and its H. r²SCAN and LAK are meta-GGAs, and HSE06 is a screened hybrid. A hyperfine coupling, as ESR or ENDOR sees it, is between the cell's one unpaired electron and a nucleus, with the atoms at rest, scalar relativity and no spin–orbit coupling. It has an isotropic (Fermi contact) part and a dipolar one, and its principal values include both. The core's polarisation is included for O, and left out for the metals. The nuclear g-factors are 5.586 for ¹H, −0.758 for ¹⁷O, 1.231 for ¹¹⁵In, 1.344 for ⁶⁹Ga and 0.350 for ⁶⁷Zn, from PySCF's table. An atom's spin is that within its own sphere, so the atoms' spins add up to less than one, and H's small sphere holds only about 37% of a neutral H atom's. The spread is the share of the atoms over which the spin lies, by the participation ratio of their spins' sizes. The pattern's standard deviation is that in field of all the ESR lines together, resolved splittings included, from the couplings of all the cell's In, Ga and H, taken as those isotopes, over all directions, at a g of 2 and in a much greater field. It isn't one line's width, and where one nucleus gives most of it, ESR may see separate lines. In, Ga and Zn count as bonded to O within 2.65, 2.35 and 2.5 Å, and to H within 2.45, 2.2 and 2.25, and H to O within 1.3. Sites with no such form, which can be most of them, give no value. Two sites that lead to one form count once, and a quantity is over those that have it in all its methods.", "film's_making": "The film is modelled by 8 cubic, periodic and stoichiometric cells of 174 atoms, with no surface and no hydrogen of their own. A learned potential cooled each from a melt, at 10 K/ps from 1,900 to 700 K, at no pressure. r²SCAN relaxed the cells to zero pressure, though a cube keeps a shear stress of about 1 GPa, and aged them: it put a vacancy (neutral, and +2) or a proton at each O, or a hydride beside each metal atom, relaxed, undid that and relaxed again, and kept any form that was over 0.04 eV lower with no O–O or metal–metal bond. A wider search can still find lower ones. A sputtered or ALD film isn't made so, and its structure may differ.", "known_errors": "Such a form is almost never the stable one, and many sites have none. Of about 2,100, 99% lay over the mean of the two neighbouring charges in HSE06, and a neutral H atom by 1.7 to 3.2 eV. In eight small radicals in r²SCAN, each element's largest principal values were on average within 3% of those of PySCF with all electrons. In another, whose spin lies in a p orbital of O, r²SCAN's isotropic part there was 50% too large, and HSE06's 4%. At a Zn with spin in its d shell, the core's term that is left out can exceed the isotropic coupling. In six defects' cells in r²SCAN, four k-points moved the largest isotropic coupling by at most 3%, though in three the gap closed, so a larger cell, which wasn't tried, might not hold the electron so. LAK's and HSE06's values are at r²SCAN's structure, and would differ at their own. No second code has repeated a film.", "lab_check": "Against the largest principal values at ten nuclei, of interstitial Zn in ZnSe, H in CaF₂, muonium in MgO and the radicals ZnH, GaO and InO, HSE06's median miss was 5%, with eight within 30%, which passes our bars of 15% and three quarters. r²SCAN's was 5%, and LAK's 6%. But the only Ga and In among them, in GaO and InO, were 46 and 68% too small in HSE06, 30 and 44% in r²SCAN, and 10 and 12% in LAK. We found no measured coupling of a vacancy, or in a film.", "summary_of": "Hyperfine couplings", "density_g/cm³": 6.15, "cells": 7, "the standard deviation of the whole ESR pattern at charge 0 (with one electron trapped on metals), in mT": {"values": 14, "how_many_of_those_are_of_a_form_that": {"is shallow in r²SCAN, and may ionise in a larger cell": 9, "lies over another that a wider search found at its site": 3, "is a separate and much higher structure": 4}, "mean": {"r²SCAN": 233.9, "LAK": 236.1, "HSE06": 248.2}, "standard_deviation": {"r²SCAN": 151.7, "LAK": 155.6, "HSE06": 161.5}, "least": {"r²SCAN": 64.7, "HSE06": 68.2}, "most": {"r²SCAN": 525.6, "LAK": 544.7, "HSE06": 549.5}}, "¹H's isotropic coupling at an H that isn't a hydroxyl's at charge 0 (with one electron trapped on metals), in MHz": {"values": 14, "how_many_of_those_are_of_a_form_that": {"is shallow in r²SCAN, and may ionise in a larger cell": 9, "lies over another that a wider search found at its site": 3, "is a separate and much higher structure": 4}, "mean": {"r²SCAN": 73, "LAK": 66, "HSE06": 65}, "standard_deviation": {"r²SCAN": 78, "LAK": 72, "HSE06": 74}, "least": {"r²SCAN": 5, "LAK": 4, "HSE06": 4}, "most": {"r²SCAN": 302, "LAK": 281, "HSE06": 287}, "mean_by_the_atom's_neighbours,_or_for_a_hydroxyl's_H_by_its_O's": {"GaZn (5 values)": {"r²SCAN": 23, "LAK": 21, "HSE06": 20}, "InGa (3 values)": {"r²SCAN": 63, "LAK": 57, "HSE06": 56}}}, "¹¹⁵In's isotropic coupling at the metal with the most spin at charge 0 (with one electron trapped on metals), in MHz": {"values": 8, "how_many_of_those_are_of_a_form_that": {"is shallow in r²SCAN, and may ionise in a larger cell": 6, "lies over another that a wider search found at its site": 2, "is a separate and much higher structure": 3}, "mean": {"r²SCAN": 3005, "LAK": 3045, "HSE06": 3213}, "standard_deviation": {"r²SCAN": 1262, "LAK": 1351, "HSE06": 1344}, "most": {"r²SCAN": 5119, "LAK": 5305, "HSE06": 5352}}, "⁶⁹Ga's isotropic coupling at the metal with the most spin at charge 0 (with one electron trapped on metals), in MHz": {"values": 6, "how_many_of_those_are_of_a_form_that": {"is shallow in r²SCAN, and may ionise in a larger cell": 3, "is a separate and much higher structure": 1, "lies over another that a wider search found at its site": 1}, "mean": {"r²SCAN": 1933, "LAK": 2056, "HSE06": 2009}, "standard_deviation": {"r²SCAN": 701, "LAK": 771, "HSE06": 754}, "least": {"r²SCAN": 1207, "LAK": 1294, "HSE06": 1209}, "most": {"r²SCAN": 3009, "LAK": 3236, "HSE06": 3152}}}